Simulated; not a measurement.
{"formula": "C13H13N3O6", "space_group": "P-1", "property": "refractive index and optical absorption", "method": {"name": "r²SCAN+rVV10 by independent particles, moved to HSE06's gap, without excitons, local fields, phonons or spin–orbit coupling", "program": "dft", "known_error": "In our tests on three crystals of molecules or rare-gas atoms the refractive index was 6 to 9% too high, partly because their relaxed cells are denser than the measured ones."}, "notes": ["Local fields, which are strong in a molecule or a molecular ion, would lower the index most along its bonds, and can halve the birefringence, though they hardly changed a carbonate's.", "The onsets rest on HSE06's gap, which is too narrow in such crystals, and leave out excitons, which lower a real edge and so take back much of that error, or reverse it. In our two tests, that gap lay 0.3 and 0.4 eV above the measured edge of absorption.", "Coordinates of k are in the reciprocal axes of the conventional cell.", "The remaining notes are on the crystal's structure and ground state.", "In a crystal of molecules, the gap in r²SCAN+rVV10 was typically 35 to 45% narrower than by G₀W₀ in our tests."], "values": {"refractive_index_at_long_wavelengths": 1.75, "electronic_permittivity": 3.06, "refractive_index_at_589_nm": 1.79, "refractive_index_at_589_nm_by_polarisation": {"at 33° from c": 1.6, "at 35° from b": 1.84, "at 35° from a": 1.92}, "birefringence_at_long_wavelengths": 0.28, "birefringence_at_589_nm": 0.322, "abbe_number": 23, "onset_of_direct_absorption_at_1_per_μm_eV": 3.95, "onset_above_band_gap_eV": 0.07, "onset_of_direct_absorption_at_10_per_μm_eV": 4.45, "direct_absorption_at_589_nm_per_μm": 0, "efficiency_of_an_ideal_solar_cell_0.5_μm_thick_by_direct_absorption_percent": 0.0}, "structure": {"cell": {"a": 8.414, "b": 8.625, "c": 10.284, "alpha": 113.36, "beta": 110.14, "gamma": 91.18}, "sites": [["C", "2i", 0.0068, 0.411, 0.1144], ["C", "2i", 0.0161, 0.7539, 0.57], ["C", "2i", 0.051, 0.4644, 0.7867], ["C", "2i", 0.0884, 0.7542, 0.9679], ["C", "2i", 0.1198, 0.1991, 0.5433], ["C", "2i", 0.2037, 0.4979, 0.7686], ["C", "2i", 0.2315, 0.7992, 0.9448], ["C", "2i", 0.269, 0.3482, 0.6737], ["C", "2i", 0.2883, 0.6702, 0.8488], ["C", "2i", 0.3654, 0.4011, 0.5929], ["C", "2i", 0.3857, 0.2798, 0.7843], ["C", "2i", 0.4222, 0.7842, 0.3623], ["C", "2i", 0.4797, 0.1479, 0.7064], ["H", "2i", 0.0257, 0.6633, 0.2771], ["H", "2i", 0.0396, 0.2896, 0.3664], ["H", "2i", 0.0616, 0.1434, 0.5989], ["H", "2i", 0.0799, 0.6542, 0.5152], ["H", "2i", 0.1145, 0.8676, 0.6534], ["H", "2i", 0.1237, 0.4407, 0.1004], ["H", "2i", 0.1775, 0.0986, 0.4803], ["H", "2i", 0.3005, 0.9304, 1.0037], ["H", "2i", 0.3059, 0.2232, 0.8241], ["H", "2i", 0.3888, 0.0324, 0.6141], ["H", "2i", 0.4302, 0.8946, 0.2153], ["H", "2i", 0.431, 0.6279, 0.4726], ["H", "2i", 0.4793, 0.3872, 0.8843], ["O", "2i", 0.0831, 0.158, 0.8932], ["O", "2i", 0.133, 0.0272, 0.1572], ["O", "2i", 0.2849, 0.8224, 0.3681], ["O", "2i", 0.3199, 0.5035, 0.5385], ["O", "2i", 0.4386, 0.3591, 0.1489], ["O", "2i", 0.4638, 0.8657, 0.8343], ["N", "2i", 0.042, 0.8843, 0.0853], ["N", "2i", 0.4493, 0.729, 0.8427], ["N", "2i", 0.5032, 0.3246, 0.5755]], "relaxed_in": "r²SCAN+rVV10", "starting_structure": "a measured one from the Crystallography Open Database"}, "ground_state": {"method": "r²SCAN+rVV10", "program": "dft", "energy_above_hull_meV_per_atom": 383, "magnetic_order": "none"}, "notes_on_the_results": {"notes": ["Every transition is moved up by 1.24 eV, which makes the least direct gap 3.95 eV, as in HSE06. The band gap in HSE06 is 3.88 eV, and without phonons nothing is absorbed between the two.", "The transition across r²SCAN+rVV10's least direct gap, at the zone-boundary point k = (0, 0.5, −0.5), is forbidden or nearly so: its Kane energy 2|p|²/m is under 0.01 eV. The first transition at that point whose mean Kane energy is 1 eV or more lies 0.49 eV higher.", "Some polarisation reaches 1 per μm at 3.95 eV, and at 4.40 eV all of them do, a spread of 0.45 eV. The first polarisation lies at 39° from a and the last at 34° from c, 81° apart. In between, the strongest absorption falls back to 1.2 per μm, at 4.34 eV.", "Up to 11 eV, the mean ε₂, smoothed by 0.1 eV, has 5 peaks, of which the lowest in energy and the most prominent are 2.9 at 4.6 eV, 2.4 at 5.9 eV, 4.7 at 6.7 eV and 1.8 at 7.3 eV.", "The remaining notes are on the crystal's structure and ground state.", "Its volume ends 7% smaller than in the measured structure from which it began. The calculation leaves out thermal and zero-point expansion."]}, "run_times": {"this_property": ["HSE06 single point with band energies (70 atoms, 18 k-points, bands at 7 k-points): 35 s on 32 vCPUs (AMD EPYC).", "r²SCAN+rVV10 single point with independent-particle optics (70 atoms, 36 k-points, 276 bands, k·p interpolation between the k-points): 42 s on 16 vCPUs (AMD EPYC).", "r²SCAN+rVV10 single point with independent-particle optics (70 atoms, 36 k-points, 1 k-point for the optics, 96 empty bands): 46 s on 16 vCPUs (AMD EPYC).", "Together these used 42 vCPU-minutes."]}}